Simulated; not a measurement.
{"formula": "PON", "space_group": "P1", "property": "band gap under pressure", "method": {"name": "r²SCAN, from cells of slightly less and more volume with the shape and atoms relaxed, at 0 K", "program": "dft", "known_error": "In our tests of r²SCAN on nine mostly stiff crystals without moments, the gap's dE/d ln V was on average 1.0 eV from the measured one and its dE/dP 7 meV per GPa, though a soft crystal's error per GPa can be many times that."}, "notes": ["The remaining notes are on the crystal's structure and ground state.", "The gap in r²SCAN is typically 20 to 30% too narrow, by our tests."], "caution": "Some of these results are doubtful; see the notes after them.", "values": {"gap_slope_with_pressure_meV_per_GPa": null, "gap_slope_with_log_volume_eV": null, "least_direct_gap_slope_with_log_volume_eV": null, "hydrostatic_bulk_modulus_GPa": 52.9}, "measured": ["Measured on PON (cristobalite-type, I-42d): bulk modulus 59.8 GPa (single crystal, 298 K, fourth-order Birch-Murnaghan fit to 55 GPa, single-crystal X-ray diffraction).", "Measured on PON (cristobalite-type, I-42d): bulk modulus 83 GPa (298 K, nonhydrostatic compression, Birch-Murnaghan fit spanning a subtle transition at 12-20 GPa, synchrotron X-ray diffraction).", "Measured on PNO (alloy, I-42d): bulk modulus 71 GPa (X-ray diffraction in a diamond anvil cell to 48 GPa)."], "structure": {"cell": {"a": 4.495, "b": 7.016, "c": 9.491, "alpha": 90.87, "beta": 90.08, "gamma": 90.71}, "sites": [["P", "1a", 0, 0, 0], ["P", "1a", 0.0004, 0.2319, 0.2518], ["P", "1a", 0.0097, 0.2292, 0.7524], ["P", "1a", 0.0294, 0.9936, 0.4983], ["P", "1a", 0.4968, 0.737, 0.5064], ["P", "1a", 0.5001, 0.7232, 0.9985], ["P", "1a", 0.5014, 0.5092, 0.2514], ["P", "1a", 0.5085, 0.5038, 0.7441], ["O", "1a", 0.2502, 0.3684, 0.1871], ["O", "1a", 0.2499, 0.863, 0.0583], ["O", "1a", 0.2562, 0.3567, 0.6831], ["O", "1a", 0.7488, 0.8628, 0.9348], ["O", "1a", 0.751, 0.3584, 0.8071], ["O", "1a", 0.7498, 0.3699, 0.3104], ["O", "1a", 0.7579, 0.8719, 0.4406], ["O", "1a", 0.8681, 0.1217, 0.6227], ["N", "1a", 0.1397, 0.11, 0.872], ["N", "1a", 0.1406, 0.1293, 0.38], ["N", "1a", 0.2649, 0.8761, 0.5781], ["N", "1a", 0.3602, 0.6068, 0.8724], ["N", "1a", 0.3623, 0.6219, 0.3759], ["N", "1a", 0.6435, 0.6173, 0.1238], ["N", "1a", 0.6573, 0.607, 0.6198], ["N", "1a", 0.8628, 0.1131, 0.1256]], "relaxed_in": "r²SCAN", "starting_structure": "a calculated one from the Alexandria database"}, "ground_state": {"method": "r²SCAN", "program": "dft", "energy_above_hull_meV_per_atom": 17, "band_gap_eV": 5.74, "magnetic_order": "none"}, "notes_on_the_results": {"notes": ["With 2% less and more volume (steps of 0.02 in ln V), and the shape and atoms relaxed, the pressure changes by +1.09 and −1.03 GPa, which is a bulk modulus of 52.9 GPa. Each 1% of volume changes a by 0.48%, b by 0.07% and c by 0.45%, and the angles too.", "The r²SCAN gap changes by −14 meV when squeezed and by −57 meV when stretched. Those make no single slope. The squeezed side alone gives a dE/d ln V of 0.72 eV and the stretched side −2.83, and neither counts as a result.", "The least direct gap changes by −14 meV when squeezed and by −57 meV when stretched. Those make no single slope. The squeezed side alone gives a dE/d ln V of 0.72 eV and the stretched side −2.83, and neither counts as a result.", "The remaining notes are on the crystal's structure and ground state.", "The crystal lies 17 meV per atom above another structure of this formula, one from the Materials Project in space group I2_12_12_1."]}, "run_times": {"this_property": ["r²SCAN relaxation in a fixed cell, 9 runs (24 atoms, 140 k-points): from 29 s (3 steps) to 66 s (6 steps) on 16 vCPUs (AMD EPYC), summing to 7.5 min.", "r²SCAN single point with band energies, 3 runs (24 atoms, 36 k-points): from 6 s (bands at 36 k-points) to 17 s (bands at 61 k-points) on 16 vCPUs (AMD EPYC), summing to 39 s.", "Together these used 2.2 vCPU-hours."]}}